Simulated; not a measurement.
{"film": "Rh", "face": "Rh(211)", "precursor": "Rh(CH2CHCHCH2)Cp", "co_reactants": ["O3"], "abbreviations": {"CpH": "cyclopentadiene, C5H6", "Cp": "cyclopentadienyl, C5H5"}, "about": "A calculated cycle of thermal atomic layer deposition (ALD), in growth on one face of the film itself, so it says nothing of nucleation on another material. Its values are calculated, and use a measurement only where they say so. The precursor and the process may never have been tried, and volatility wasn't calculated. * marks an adsorbed species, (g) a gas and (s) a solid. Formulas show which atoms are joined, and no multiple bonds.", "caveat": "In rev-vdW-DF2's tests of this slab with Cl, CO and an adatom, a finer k-mesh than the energies' moved an energy of adsorption by up to 0.02 eV (1.3%), a wider cell (where the site was the same) by 0.006 eV (0.4%), and more held layers by 0.03 eV (1.7%), where the percentages are of those energies' mean size. The clean slab has no moment in rev-vdW-DF2, but r²SCAN+rVV10 has a magnetic state that is 2 meV an atom lower, which isn't used.", "series": ["Thermal ALD on Rh(211) with O3, in which the metal's precursor changes", "Thermal ALD on Rh(211) from Rh(CH2CHCHCH2)Cp, in which the co-reactant changes", "Thermal ALD from Rh(CH2CHCHCH2)Cp and O3, in which the film or its face changes"], "conditions": "Rh(CH2CHCHCH2)Cp at 10 Pa for 2 s, then O3 at 100 Pa for 10 s, each followed by 5 s in vacuum.", "method": {"slab": "The slab was cut from the crystal at rev-vdW-DF2's lattice (a = 3.811 Å), and is 8.4 Å thick, with its lowest 50% of atoms held. It has (111) terraces three atoms wide, between (100) steps.", "dft": "Plane-wave PAW DFT in our DFT code. Each adsorbed fragment and each step was calculated alone on a slab about 11 to 14 Å wide. Learned potentials proposed poses and paths, and rev-vdW-DF2 gave the structures and the adsorbates' harmonic vibrations. r²SCAN+rVV10, optB88-vdW and RPBE are single points on those. optB88-vdW is close kin to rev-vdW-DF2, so their agreement shows little. RPBE has no dispersion, and can leave a molecule unbound on those structures, which acts as a false barrier to its landing, so its kinetics means little for bulky precursors.", "network": "The steps were listed by rule: the loss of each ligand, the scissions of small fragments, chosen transfers of H and of ligands, and the ways to volatile products. A step outside that list may be faster. A metal complex or silane that any of our cycles doses is taken only in the pose in which it lands, even where a step makes it on the face. Some have a form that is lower by 0.2 to about 2 eV, so such a step can be far too slow. A larger ligand breaks down only by the one or two routes that a rough search with the learned potential PET-MAD found easiest, and takes H in one order. That choice matters: for one Ru precursor, adding other cycles' carbon fragments cut the growth 7 to 600 times, and the precursor's own deposition thousands of times.", "rates": "Harmonic transition-state theory, on the adsorbates' own modes less a saddle's lowest, with those under 50 cm⁻¹ raised to that, and ideal gases with their full entropy. There's no tunnelling, and equivalent paths count once. Diffusion and a molecule's landing in its adsorbed state are assumed to have no barrier. An atom joins or leaves a solid, with no barrier, as a bare adatom. On a flat face a lone one usually lies well above the solid, so the last ligand may leave more easily at a real step or island. A metal atom can also do so with one of the face's O, as at a kink, and in a further run with one halogen. Either can give etching, which may or may not be real. Where DFT's layers of a compound film's own elements, or of Al or Zn, gather into islands, atoms also pass straight between those and the solids, which can speed etching as well as growth, though a step's values are a lone adatom's. Other atoms first have to leave theirs.", "simulation": "Our own mean-field rate equations, with 15 sites a nm² and nothing fitted to measurements, ran from the clean face for up to 100 cycles. Residues can go on building up for thousands, so even a growth that isn't marked as still changing may later fall, or stop. By-products never return, one with a metal, Si or B but no C or H leaves no faster than its vapour pressure in that functional allows (where it isn't also a reactant, and the calculated solids and 100 Pa of O2 can make it up; RPBE's is often many powers of ten above the others', and can give false etching), and the face keeps its structure. In a cycle, residues stay on top and block the face, and a solid that their chemical potentials favour is only noted. The precursor was also run by itself, on the steps that all its cycles on this face share, and once more with its metal's carbides, nitrides, oxides and phosphides free to grow and one atomic layer of the film within reach. Any carbon of its own can also become graphite, with no barrier, in a third such run, and in no other. In those three its own O, and its N except on a nitride, are crowded as its other fragments are. No other solid has a surface of its own, so the model can miss the growth of an oxide that ends a real window. The cycles ended sooner only where they repeated exactly, or were very slow to integrate. Any others are marked as still changing if their deposit varied by over 5% plus 0.005 atoms a nm² in the last 30, unless they swing. A swing's mean can depend on the time steps. Bare foreign adatoms that are under 1e-20 a site name no solid, unless the face also holds islands of them, or bare carbon chains.", "crowding": "A fragment's binding weakens as in DFT's layers of it, or of one with the same two or more atoms other than H, and steeply beyond the densest, which a small cell can make too sharp for a large ligand. Any other, and NH3, is raised by the layer's spreading pressure times its van der Waals footprint, and if it's volatile by at most its binding. Any attraction in DFT's layers is left out, unless single atoms gather into islands. A gas with a calculated vapour pressure counts as volatile above 1e-4 Pa, a sharp switch that can itself start or stop the growth. Only this cycle's own layers lend their curves, so another cycle on this face may crowd the same fragment differently. A molecule that may lie on top of the layer takes almost no room, so one that evaporates slowly can pile up past a layer. A metal complex's saddle is raised as its reactants are, and any other by the mean of its two sides. There are no hydrogen bonds between unlike species, so NH3 and H2O are hindered too much. In 5678 of our rev-vdW-DF2 calculations of a fragment or a saddle in a layer of another, made after this rule was chosen, the mean rise was 0.52 eV, and 0.80 eV by this rule, whose mean error was 0.50 eV (77% of the rises' mean size). 40% of those layers were of O, CO, Cl or F, and 75% on pure metals. A full layer can jam, since a step's products need their whole size in it, which can give a false lack of growth. Growth can be very sensitive to those sizes: making one residue 7% smaller cut one cycle's a hundredfold, and giving fragments that differ only in H their own sizes, in place of one, moved some onsets by over 200 K, in several functionals alike. The model also assumes that H crowds only H, that bare metal atoms crowd only each other, that a co-reactant's own O, N, halogen, Si, B, Al or Zn species crowd only each other (but for O beside a halide or oxide precursor), and that all the rest crowd each other. In DFT's layers those groups do crowd each other. The assumption stands in for a real layer's defects and for reactions on top of it, so the groups' amounts can add up to more than a real face holds. One further run has a single group. Where a layer was calculated in two cells, and its lone fragment binds more strongly in the wider one than in the narrower, that gain is left out, as is any smaller repulsion."}, "checks_against_measurements": ["This model missed our pass mark against published processes (70% of each outcome right, and temperatures within 50 K, better than guessing their median and 75% in order). So did an earlier version, whose cases guided its changes. It ran at its own doses, on flat faces, and is fitted to no case, but wasn't built blind to any. Growth counted, self-limited or not, at any temperature that the paper tried, unless one foreign solid stayed favoured. The figures are rev-vdW-DF2's. Its new cases are too few for a pass. Of 6 processes that grew the metal, it grew it in 3, but all of those are just old cases with one more dose. In 6 that grew an oxide or a nitride, it grew no metal, but nothing else either. For 7 precursors, its temperatures of decomposition were a mean 219 K from the published ones (42% of the absolute temperature; +162 K with its sign), or 120 K (23%; +40 K) if their carbon can become graphite, against 85 K for guessing their median. Many of the published ones are only upper bounds, and one is disputed. On the old cases, which are no test of the changes, it grew the metal in 19 of the 24 that did (RPBE in 4, and rev-vdW-DF2 in 2 if every adsorbate crowds every other), and wrongly in 3 of the 11 that didn't. It was off by 78 K (16%; +58 K) in 18 lowest reported temperatures of growth, against 47 K for guessing, and by 267 K (50%; +255 K) in 8 of decomposition, or 126 K (24%; +37 K) with graphite, against 86 K. Temperatures outside 50 to 650 °C count as those ends, and without graphite 9 of the 15 precursors didn't decompose below 650 °C. Most of the processes that grew the metal burn the ligands of Ru, Rh or Ir, and none confirms the model's growth from a chloride, or of a silicide or an aluminide.", "Against the tabulated enthalpies of 26 whole reactions of 12 precursors (halides, carbonyls and RuO₄), for each molecule of precursor, the mean absolute error was 1.57 eV (47% of the mean size) in rev-vdW-DF2, 1.59 (47%) in r²SCAN+rVV10, 1.94 (57%) in optB88-vdW and 1.76 (52%) in RPBE. Every one was too far uphill in every method, so the methods' spread doesn't show this error. VASP repeated three of them in all but RPBE, and was a further 0.05 to 0.36 eV uphill (2% to 13% of the error). In rev-vdW-DF2, 93 differences between them of over 0.3 eV (5.1 on average) were 15% off, and 95% had the right sign. So rev-vdW-DF2 missed our pass mark (0.5 eV and 15%). For 3 that burn two precursors' ligands, the mean absolute error was 5.53 eV (8.9% of the mean size) in rev-vdW-DF2, 4.46 (7.1%) in r²SCAN+rVV10, 5.67 (9.1%) in optB88-vdW and 4.88 (7.8%) in RPBE. So rev-vdW-DF2 missed our pass mark (the same).", "Against 15 barriers of small molecules on Ru, Rh, Ir and NiAl, derived from measurements (three are those of functionals that match molecular beams, one of them RPBE), the mean absolute error was 0.41 eV (46% of the mean size) in rev-vdW-DF2, 0.50 (55%) in r²SCAN+rVV10, 0.35 (39%) in optB88-vdW and 0.16 (18%) in RPBE. On average rev-vdW-DF2 put the 7 from the gas 0.56 eV (77%) too low, the 5 splittings on the surface 0.29 eV (31%) too low and the 3 recombinations 0.28 eV (22%) too high. In rev-vdW-DF2, 29 differences between them of over 0.2 eV (0.87 on average) were 58% off, and 86% had the right sign. So rev-vdW-DF2 missed our pass mark (0.2 eV and 25%, with differences under 50% off and 85% right in sign). RPBE met it. Trends between faces are barely tested. No measured case had a halogen, a precursor or a large ligand, or was on Mo or a silicide.", "Against 9 binding energies of H, O and small molecules on Ru, Rh and Ir, derived from measurements, the mean absolute error was 0.33 eV (29% of the mean size) in rev-vdW-DF2, 0.49 (43%) in r²SCAN+rVV10, 0.33 (29%) in optB88-vdW and 0.29 (25%) in RPBE. In rev-vdW-DF2, all of them were too strong. RPBE's error is mostly that of NH₃ and two alkanes, which it binds too weakly or not at all. In rev-vdW-DF2, 7 differences between them of over 0.2 eV (0.61 on average) were 25% off, and 100% had the right sign. So rev-vdW-DF2 missed our pass mark (0.2 eV and 25%, with differences under 50% off and 85% right in sign). Trends between faces are barely tested. No measured case had a halogen, a precursor or a large ligand, or was on Mo or a compound."], "this_network": {"fragments": 87, "steps": {"with a saddle": 152, "with no saddle on their lowest proposed path": 4, "with an estimated top": 4}, "layers": 13}, "how_steps_are_given": "Each functional's list is the reaction energy and the barrier (electronic, in eV), and log10 of the rate constant per second at 200, 300 and 400 °C. All are for the bare face, and count from reactants that lie apart, so crowding changes them. A rate is the constant times each reactant's coverage, and a landing's is for one site at its dose's pressure. The bonds and the prefactor are rev-vdW-DF2's, and the prefactor goes with the electronic barrier at 300 °C. The lists of fastest steps rank only scissions, chosen transfers and desorption, and not additions or most other reverse steps, which may be faster.", "cycle": {"simulation": "rev-vdW-DF2's at 350 °C", "outcome": "self-limited growth", "its last cycle's balance for each Rh atom, to two figures, without traces but with side reactions, which an endless supply of gas can make huge": "Rh(CH2CHCHCH2)Cp(g) + 61000 O3(g) → Rh(s) + 0.49 CH2CHCHCH2(g) + 6.1 CO2(g) + 0.97 CO(g) + 0.31 H2(g) + 92000 O2(g) + 3.7 H2O(g)", "route": "One closed route along that cycle's net flows, for one unit of Rh. Others run beside it, so its net reaction needn't be the balance.", "net": {"reaction": "Rh(CH2CHCHCH2)Cp(g) + 47/2 O3(g) → Rh(s) + 9 CO2(g) + 47/2 O2(g) + 11/2 H2O(g)", "electronic energy, and free energy at 200, 300 and 400 °C with each gas at 1 bar, in eV": {"rev-vdW-DF2": [-80.89, -89.71, -91.66, -93.55], "r²SCAN+rVV10": [-91.99, -100.81, -102.76, -104.65], "optB88-vdW": [-82.15, -90.98, -92.92, -94.81], "RPBE": [-83.87, -92.69, -94.64, -96.53]}, "agreement": "The functionals agree on the sign at 300 °C, where they differ by up to 11.10 eV, or 12% of its mean size.", "by_other_methods": {"about": "Enthalpy at 298 K, partly from measurement. The gases and the solid's free atoms are in each method, in Gaussians, with rev-vdW-DF2's vibrations. The atoms condense by their elements' measured enthalpies of sublimation (CRC Handbook, 2000), and a compound forms from its elements in rev-vdW-DF2. It has no spin–orbit coupling, whose lowering of a heavy atom would put deposition further downhill. No rate or simulation uses it. Against the tabulated enthalpies of 12 reductions of gaseous halides and oxides by H₂, the mean absolute error was 0.46 eV (20% of the mean size) in ωB97M-V, 0.55 (23%) in ωB97M(2) and 0.35 (15%) in CCSD(T). So ωB97M-V missed our pass mark (0.5 eV and 15%). On the 26 reactions by which the slabs' methods were checked, the mean absolute error was 0.72 eV (21% of the mean size) in ωB97M-V, 0.85 (25%) in ωB97M(2) and 0.32 (9.4%) in CCSD(T). On the 3 that burn ligands, the mean absolute error was 1.68 eV (2.7% of the mean size) in ωB97M-V, 1.68 (2.7%) in ωB97M(2) and 0.32 (2.1%) in CCSD(T) (on the 1 that gave a value). No scored case had Rh or Ir.", "enthalpy_at_25_°C_eV": {"CCSD(T)": -89.51, "ωB97M-V": -96.89, "ωB97M(2)": -95.5}}}, "doses": [{"dose": "Rh(CH2CHCHCH2)Cp", "sum": "Rh(CH2CHCHCH2)Cp(g) + 7/2 O* → Rh(s) + CCHCHCC* + CHCHC* + 7/2 H2O(g) + C*", "steps": [{"step": "Rh(CH2CHCHCH2)Cp(g) → Rh(CH2CHCHCH2)(Cp)*", "rev-vdW-DF2": [-3.84, 0.0, 3.7, 3.7, 3.7], "r²SCAN+rVV10": [-4.38, 0.0, 3.7, 3.7, 3.7], "optB88-vdW": [-3.79, 0.0, 3.7, 3.7, 3.7], "RPBE": [-1.25, 0.0, 3.7, 3.7, 3.7]}, {"step": "Rh(CH2CHCHCH2)(Cp)* → Rh(Cp)* + CH2CHCHCH2*", "note": "Its top is the highest of several saddles.", "rev-vdW-DF2": [-1.41, 0.08, 12.5, 12.6, 12.7], "r²SCAN+rVV10": [-1.5, 0.08, 12.4, 12.5, 12.6], "optB88-vdW": [-1.37, 0.09, 12.3, 12.4, 12.5], "RPBE": [-1.75, 0.06, 12.7, 12.7, 12.8], "bonds_at_the_saddle": "Rh–C 2.26 Å", "log10_prefactor": 13.3}, {"step": "Rh(Cp)* → Rh* + (Cp)*", "rev-vdW-DF2": [0.12, 0.44, 8.0, 8.8, 9.4], "r²SCAN+rVV10": [0.14, 0.46, 7.9, 8.7, 9.3], "optB88-vdW": [0.11, 0.43, 8.1, 8.9, 9.5], "RPBE": [0.16, 0.58, 6.6, 7.6, 8.4], "bonds_at_the_saddle": "Rh–C 2.90 Å", "log10_prefactor": 12.7}, {"step": "(Cp)* → cyclo[CCHCHCHCH]* + H*", "rev-vdW-DF2": [0.12, 0.76, 6.8, 8.0, 8.8], "r²SCAN+rVV10": [-0.07, 0.64, 8.1, 9.1, 9.7], "optB88-vdW": [0.25, 0.91, 5.2, 6.7, 7.7], "RPBE": [0.53, 1.18, 2.4, 4.4, 5.7], "bonds_at_the_saddle": "C–H 1.58 Å", "log10_prefactor": 14.7}, {"step": "cyclo[CCHCHCHCH]* → cyclo[CCCHCHCH]* + H*", "rev-vdW-DF2": [0.24, 0.83, 5.5, 6.8, 7.7], "r²SCAN+rVV10": [0.27, 0.91, 4.6, 6.1, 7.1], "optB88-vdW": [0.27, 0.9, 4.8, 6.2, 7.3], "RPBE": [0.31, 0.83, 5.5, 6.8, 7.8], "bonds_at_the_saddle": "C–H 1.57 Å", "log10_prefactor": 14.1}, {"step": "cyclo[CCCHCHCH]* → CCHCHCHC*", "rev-vdW-DF2": [-1.0, 0.44, 9.0, 9.8, 10.3], "r²SCAN+rVV10": [-1.07, 0.44, 9.1, 9.8, 10.4], "optB88-vdW": [-1.0, 0.48, 8.6, 9.4, 10.0], "RPBE": [-1.07, 0.36, 9.9, 10.5, 10.9], "bonds_at_the_saddle": "C–C 1.85 Å", "log10_prefactor": 13.7}, {"step": "CH2CHCHCH2* → CH2CHCCH2* + H*", "rev-vdW-DF2": [0.47, 0.96, 3.7, 5.2, 6.3], "r²SCAN+rVV10": [0.45, 0.99, 3.3, 4.9, 6.1], "optB88-vdW": [0.56, 1.02, 3.0, 4.7, 5.9], "RPBE": [0.91, 1.15, 1.6, 3.5, 4.9], "bonds_at_the_saddle": "C–H 1.64 Å", "log10_prefactor": 13.6}, {"step": "CCHCHCHC* → CCHCHCC* + H*", "rev-vdW-DF2": [0.41, 1.03, 3.8, 5.5, 6.7], "r²SCAN+rVV10": [0.3, 0.99, 4.3, 5.9, 7.0], "optB88-vdW": [0.52, 1.15, 2.6, 4.5, 5.9], "RPBE": [0.51, 1.13, 2.8, 4.7, 6.0], "bonds_at_the_saddle": "C–H 1.72 Å", "log10_prefactor": 14.6}, {"step": "CH2CHCCH2* → CH2CHCCH* + H*", "rev-vdW-DF2": [-0.5, 0.35, 10.6, 11.1, 11.4], "r²SCAN+rVV10": [-0.63, 0.28, 11.4, 11.7, 11.9], "optB88-vdW": [-0.41, 0.48, 9.2, 9.9, 10.4], "RPBE": [-0.44, 0.43, 9.8, 10.4, 10.8], "bonds_at_the_saddle": "C–H 1.43 Å", "log10_prefactor": 14.1}, {"step": "CH2CHCCH* → CHCHCCH* + H*", "rev-vdW-DF2": [-0.03, 0.56, 8.4, 9.3, 9.9], "r²SCAN+rVV10": [-0.13, 0.59, 8.1, 9.0, 9.7], "optB88-vdW": [0.04, 0.59, 8.1, 9.0, 9.7], "RPBE": [0.07, 0.52, 8.8, 9.6, 10.2], "bonds_at_the_saddle": "C–H 1.59 Å", "log10_prefactor": 14.2}, {"step": "CHCHCCH* → CHCHC* + CH*", "rev-vdW-DF2": [-0.59, 0.63, 6.2, 7.3, 8.2], "r²SCAN+rVV10": [-0.68, 0.66, 5.9, 7.1, 7.9], "optB88-vdW": [-0.54, 0.62, 6.3, 7.4, 8.2], "RPBE": [-0.61, 0.57, 6.8, 7.8, 8.6], "bonds_at_the_saddle": "C–C 2.39 Å", "log10_prefactor": 12.9}, {"step": "CH* → C* + H*", "rev-vdW-DF2": [-0.16, 0.72, 6.8, 7.9, 8.7], "r²SCAN+rVV10": [-0.24, 0.72, 6.8, 7.9, 8.7], "optB88-vdW": [-0.09, 0.81, 5.8, 7.1, 8.0], "RPBE": [-0.11, 0.77, 6.2, 7.5, 8.3], "bonds_at_the_saddle": "C–H 1.37 Å", "log10_prefactor": 14.2}, {"step": "Rh* → Rh(s)", "reaction_energy_eV": {"rev-vdW-DF2": -0.4, "r²SCAN+rVV10": -0.39, "optB88-vdW": -0.38, "RPBE": -0.34}}, {"step": "H* + O* → OH*", "times": "7", "rev-vdW-DF2": [-0.11, 0.82, 5.0, 6.4, 7.4], "r²SCAN+rVV10": [-0.13, 0.86, 4.5, 6.1, 7.1], "optB88-vdW": [-0.13, 0.88, 4.3, 5.9, 7.0], "RPBE": [-0.14, 0.95, 3.6, 5.3, 6.5], "bonds_at_the_saddle": "O–H 1.46 Å", "log10_prefactor": 13.6}, {"step": "2 OH* → H2O* + O*", "times": "7/2", "rev-vdW-DF2": [0.6, 0.68, 6.3, 7.4, 8.1], "r²SCAN+rVV10": [0.72, 0.75, 5.6, 6.7, 7.6], "optB88-vdW": [0.62, 0.68, 6.3, 7.3, 8.1], "RPBE": [0.54, 0.8, 5.0, 6.3, 7.2], "bonds_at_the_saddle": "O–H 1.30 Å, H–O 1.16 Å", "log10_prefactor": 13.3}, {"step": "H2O* → H2O(g)", "times": "7/2", "rev-vdW-DF2": [0.65, 0.65, 8.3, 9.4, 10.0], "r²SCAN+rVV10": [0.8, 0.8, 6.8, 8.1, 8.9], "optB88-vdW": [0.65, 0.65, 8.3, 9.3, 10.0], "RPBE": [0.23, 0.23, 12.8, 13.0, 13.1], "log10_prefactor": 15.1}]}, {"dose": "O3", "sum": "CCHCHCC* + 47/2 O3(g) + CHCHC* + C* → 9 CO2(g) + 47/2 O2(g) + 2 H2O(g) + 7/2 O*", "steps": [{"step": "CCHCHCC* → CCHCHC* + C*", "rev-vdW-DF2": [-0.3, 1.31, -0.2, 2.2, 3.9], "r²SCAN+rVV10": [-0.46, 1.33, -0.4, 2.0, 3.7], "optB88-vdW": [-0.18, 1.4, -1.1, 1.4, 3.2], "RPBE": [-0.21, 1.4, -1.1, 1.4, 3.2], "bonds_at_the_saddle": "C–C 2.03 Å", "log10_prefactor": 13.7}, {"step": "O3(g) → O3*", "times": "47/2", "rev-vdW-DF2": [-3.05, 0.0, 5.1, 5.0, 5.0], "r²SCAN+rVV10": [-3.37, 0.0, 5.1, 5.0, 5.0], "optB88-vdW": [-3.12, 0.0, 5.1, 5.0, 5.0], "RPBE": [-2.37, 0.0, 5.1, 5.0, 5.0]}, {"step": "O3* → O2* + O*, with no saddle by assumption", "times": "47/2", "note": "Many starts of O3* fell apart as they relaxed on the learned potential PET-MAD, so the simulation lets it split and rejoin with no saddle, beside any path that has one. DFT didn't test that.", "reaction_energy_eV": {"rev-vdW-DF2": -2.81, "r²SCAN+rVV10": -2.96, "optB88-vdW": -2.83, "RPBE": -2.73}}, {"step": "O2* → O2(g)", "times": "47/2", "rev-vdW-DF2": [2.22, 2.22, -6.6, -2.6, 0.2], "r²SCAN+rVV10": [2.15, 2.15, -5.9, -2.0, 0.7], "optB88-vdW": [2.24, 2.24, -6.9, -2.8, 0.0], "RPBE": [1.64, 1.64, -0.4, 2.5, 4.5], "log10_prefactor": 16.9}, {"step": "CCHCHC* + O* → CCHCHCO*", "rev-vdW-DF2": [0.19, 1.17, 0.2, 2.3, 3.9], "r²SCAN+rVV10": [0.28, 1.21, -0.2, 2.1, 3.6], "optB88-vdW": [0.14, 1.19, 0.0, 2.2, 3.8], "RPBE": [0.21, 1.35, -1.7, 0.8, 2.6], "bonds_at_the_saddle": "C–O 1.86 Å", "log10_prefactor": 12.7}, {"step": "CCHCHCO* → CHCHC* + CO*", "rev-vdW-DF2": [-1.01, 0.23, 11.3, 11.8, 12.1], "r²SCAN+rVV10": [-1.1, 0.21, 11.5, 11.9, 12.2], "optB88-vdW": [-1.05, 0.22, 11.4, 11.8, 12.2], "RPBE": [-1.38, 0.0, 13.0, 13.1, 13.1], "bonds_at_the_saddle": "C–C 1.77 Å", "log10_prefactor": 13.8}, {"step": "CHCHC* + O* → CHCHCO*", "times": "2", "rev-vdW-DF2": [0.47, 1.35, -1.5, 0.9, 2.7], "r²SCAN+rVV10": [0.49, 1.38, -1.9, 0.7, 2.5], "optB88-vdW": [0.41, 1.37, -1.8, 0.7, 2.5], "RPBE": [0.44, 1.55, -3.6, -0.8, 1.2], "bonds_at_the_saddle": "C–O 1.95 Å", "log10_prefactor": 12.8}, {"step": "CHCHCO* → C2H2* + CO*", "times": "2", "rev-vdW-DF2": [-1.02, 0.44, 9.1, 9.8, 10.4], "r²SCAN+rVV10": [-1.07, 0.43, 9.2, 9.9, 10.5], "optB88-vdW": [-0.97, 0.51, 8.3, 9.2, 9.9], "RPBE": [-1.09, 0.49, 8.6, 9.4, 10.0], "bonds_at_the_saddle": "C–C 1.77 Å", "log10_prefactor": 13.7}, {"step": "C2H2* + O* → CHCHO*", "times": "2", "rev-vdW-DF2": [0.53, 1.17, 0.1, 2.3, 3.8], "r²SCAN+rVV10": [0.64, 1.22, -0.4, 1.9, 3.5], "optB88-vdW": [0.42, 1.17, 0.2, 2.3, 3.9], "RPBE": [0.24, 1.29, -1.2, 1.2, 2.9], "bonds_at_the_saddle": "C–O 1.90 Å", "log10_prefactor": 12.6}, {"step": "CHCHO* → HCO* + CH*", "times": "2", "rev-vdW-DF2": [-0.44, 0.83, 4.6, 6.0, 7.0], "r²SCAN+rVV10": [-0.71, 0.81, 4.8, 6.2, 7.2], "optB88-vdW": [-0.21, 0.95, 3.3, 4.9, 6.1], "RPBE": [0.02, 1.05, 2.3, 4.1, 5.4], "bonds_at_the_saddle": "C–C 1.80 Å", "log10_prefactor": 13.3}, {"step": "HCO* → CO* + H*", "times": "4", "rev-vdW-DF2": [-0.99, 0.09, 13.0, 13.1, 13.1], "r²SCAN+rVV10": [-0.93, 0.09, 13.0, 13.1, 13.1], "optB88-vdW": [-1.05, 0.11, 12.9, 13.0, 13.1], "RPBE": [-1.36, 0.05, 13.0, 13.1, 13.1], "bonds_at_the_saddle": "C–H 1.42 Å", "log10_prefactor": 13.9}, {"step": "CH* + O* → HCO*", "times": "2", "rev-vdW-DF2": [0.38, 1.07, 1.2, 3.2, 4.6], "r²SCAN+rVV10": [0.35, 1.11, 0.8, 2.8, 4.3], "optB88-vdW": [0.37, 1.05, 1.4, 3.3, 4.7], "RPBE": [0.5, 1.2, -0.2, 2.0, 3.6], "bonds_at_the_saddle": "C–O 1.87 Å", "log10_prefactor": 12.6}, {"step": "C* + O* → CO*", "times": "2", "rev-vdW-DF2": [-0.45, 1.25, -0.7, 1.6, 3.3], "r²SCAN+rVV10": [-0.34, 1.33, -1.5, 1.0, 2.7], "optB88-vdW": [-0.59, 1.19, 0.0, 2.2, 3.7], "RPBE": [-0.75, 1.32, -1.4, 1.0, 2.8], "bonds_at_the_saddle": "C–O 2.04 Å", "log10_prefactor": 12.7}, {"step": "CO* + O* → CO2*", "times": "9", "rev-vdW-DF2": [0.62, 1.23, -1.0, 1.3, 2.9], "r²SCAN+rVV10": [0.47, 1.14, -0.1, 2.0, 3.5], "optB88-vdW": [0.7, 1.29, -1.7, 0.7, 2.4], "RPBE": [1.05, 1.63, -5.2, -2.2, -0.1], "bonds_at_the_saddle": "C–O 1.89 Å", "log10_prefactor": 12.1}, {"step": "CO2* → CO2(g)", "times": "9", "rev-vdW-DF2": [0.69, 0.69, 9.2, 10.5, 11.4], "r²SCAN+rVV10": [1.05, 1.05, 5.5, 7.4, 8.7], "optB88-vdW": [0.61, 0.61, 10.0, 11.2, 11.9], "RPBE": [-0.37, 0.0, 13.0, 13.1, 13.1], "log10_prefactor": 16.6}, {"step": "H* + O* → OH*", "times": "4", "values": "as above"}, {"step": "2 OH* → H2O* + O*", "times": "2", "values": "as above"}, {"step": "H2O* → H2O(g)", "times": "2", "values": "as above"}]}]}, "competing_reactions": {"fastest_steps_of_each_reactant_and_ligand": {"Rh(CH2CHCHCH2)(Cp)*": [{"step": "Rh(CH2CHCHCH2)(Cp)* → Rh(Cp)* + CH2CHCHCH2*", "values": "as above"}, {"step": "Rh(CH2CHCHCH2)(Cp)* → Rh(CH2CHCHCH2)* + (Cp)*", "note": "Its lowest proposed path only rose, with no saddle, so the barrier is a lower bound for that path.", "rev-vdW-DF2": [-1.2, 0.13, 11.5, 11.8, 11.9], "r²SCAN+rVV10": [-1.19, 0.12, 11.6, 11.8, 12.0], "optB88-vdW": [-1.2, 0.11, 11.7, 11.9, 12.1], "RPBE": [-1.53, 0.04, 12.4, 12.5, 12.6], "log10_prefactor": 12.9}, {"step": "Rh(CH2CHCHCH2)(Cp)* → Rh(cyclo[CCHCHCHCH])(CH2CHCHCH2)* + H*", "rev-vdW-DF2": [-0.98, 0.51, 8.5, 9.2, 9.8], "r²SCAN+rVV10": [-1.06, 0.5, 8.5, 9.3, 9.8], "optB88-vdW": [-0.87, 0.61, 7.4, 8.3, 9.0], "RPBE": [-1.02, 0.59, 7.6, 8.5, 9.2], "bonds_at_the_saddle": "C–H 1.64 Å", "log10_prefactor": 13.7}, {"step": "Rh(CH2CHCHCH2)(Cp)* → Rh(CH2CHCHCH2)Cp(g)", "rev-vdW-DF2": [3.84, 3.84, -23.7, -16.5, -11.4], "r²SCAN+rVV10": [4.38, 4.38, -29.4, -21.2, -15.5], "optB88-vdW": [3.79, 3.79, -23.1, -16.0, -11.1], "RPBE": [1.25, 1.25, 3.9, 6.3, 7.9], "log10_prefactor": 17.3}], "O3*": [{"step": "O3* → O2* + O*", "note": "Its lowest proposed path had no saddle. Any further barrier is the height of a pose on that path over the lowest one.", "rev-vdW-DF2": [-2.81, 0.03, 11.3, 11.3, 11.4], "r²SCAN+rVV10": [-2.96, 0.0, 13.0, 13.1, 12.9], "optB88-vdW": [-2.83, 0.03, 11.2, 11.3, 11.3], "RPBE": [-2.73, 0.51, 6.2, 7.2, 7.8], "log10_prefactor": 11.6}, {"step": "O3* → O3(g)", "rev-vdW-DF2": [3.05, 3.05, -16.2, -10.7, -6.8], "r²SCAN+rVV10": [3.37, 3.37, -19.6, -13.5, -9.2], "optB88-vdW": [3.12, 3.12, -17.0, -11.4, -7.4], "RPBE": [2.37, 2.37, -9.0, -4.7, -1.8], "log10_prefactor": 16.1}], "CH2CHCHCH2*": [{"step": "CH2CHCHCH2* → CH2CHCCH2* + H*", "values": "as above"}, {"step": "CH2CHCHCH2* + O* → CH2CHCCH2* + OH*", "rev-vdW-DF2": [0.36, 1.68, -4.1, -1.3, 0.7], "r²SCAN+rVV10": [0.32, 1.74, -4.8, -1.9, 0.2], "optB88-vdW": [0.43, 1.75, -4.8, -1.9, 0.2], "RPBE": [0.77, 2.2, -9.7, -5.9, -3.2], "bonds_at_the_saddle": "C–H 1.39 Å, H–O 1.21 Å", "log10_prefactor": 13.5}, {"step": "CH2CHCHCH2* → CH2CHCHCH2(g)", "rev-vdW-DF2": [2.88, 2.88, -12.6, -7.4, -3.7], "r²SCAN+rVV10": [3.29, 3.29, -17.0, -11.0, -6.8], "optB88-vdW": [2.79, 2.79, -11.6, -6.5, -3.0], "RPBE": [1.74, 1.74, -0.4, 2.7, 4.9], "log10_prefactor": 18.0}], "(Cp)*": [{"step": "(Cp)* → cyclo[CCHCHCHCH]* + H*", "values": "as above"}, {"step": "(Cp)* + O* → cyclo[CCHCHCHCH]* + OH*", "rev-vdW-DF2": [0.01, 1.24, 1.2, 3.2, 4.7], "r²SCAN+rVV10": [-0.21, 1.21, 1.5, 3.5, 4.9], "optB88-vdW": [0.12, 1.33, 0.2, 2.4, 4.0], "RPBE": [0.39, 1.58, -2.4, 0.2, 2.1], "bonds_at_the_saddle": "C–H 1.45 Å, H–O 1.18 Å", "log10_prefactor": 14.1}]}, "the_precursor_alone": {"about": "One dose and purge of the precursor on the clean face at 400 °C, in rev-vdW-DF2's simulation.", "gases_given_off_less_taken_up_per_nm2": {"H2(g)": 6.0, "Rh(CH2CHCHCH2)Cp(g)": -2.2, "CH2CHCHCH2(g)": 0.76, "C2H2(g)": 0.16}, "left_on_each_nm2": {"CHCHC*": 2.9, "C2*": 2.3, "C*": 0.83, "CCHCHCHC*": 0.43}, "one_of_its_routes": "Rh(CH2CHCHCH2)Cp(g) → Rh(s) + CH2CHCHCH2(g) + CCHCHCHC* + H2(g)", "steps": [{"step": "Rh(CH2CHCHCH2)Cp(g) → Rh(CH2CHCHCH2)(Cp)*", "values": "as above"}, {"step": "Rh(CH2CHCHCH2)(Cp)* → Rh(Cp)* + CH2CHCHCH2*", "values": "as above"}, {"step": "Rh(Cp)* → Rh* + (Cp)*", "values": "as above"}, {"step": "(Cp)* → cyclo[CCHCHCHCH]* + H*", "values": "as above"}, {"step": "cyclo[CCHCHCHCH]* → cyclo[CCCHCHCH]* + H*", "values": "as above"}, {"step": "cyclo[CCCHCHCH]* → CCHCHCHC*", "values": "as above"}, {"step": "CH2CHCHCH2* → CH2CHCHCH2(g)", "values": "as above"}, {"step": "2 H* → H2*, with no saddle by assumption", "note": "Many starts of H2* fell apart as they relaxed on the learned potential PET-MAD, so the simulation lets it split and rejoin with no saddle, beside any path that has one. DFT didn't test that.", "reaction_energy_eV": {"rev-vdW-DF2": 0.54, "r²SCAN+rVV10": 0.6, "optB88-vdW": 0.52, "RPBE": 0.48}}, {"step": "H2* → H2(g)", "rev-vdW-DF2": [0.59, 0.59, 8.3, 9.3, 10.0], "r²SCAN+rVV10": [0.75, 0.75, 6.5, 7.8, 8.7], "optB88-vdW": [0.52, 0.52, 9.0, 9.8, 10.4], "RPBE": [0.38, 0.38, 10.5, 11.1, 11.5], "log10_prefactor": 14.4}, {"step": "Rh* → Rh(s)", "values": "as above"}]}, "by_thermodynamics": {"about": "Each reactant's most favourable overall reaction by itself or with the film, whatever its rate, among the calculated solids and this network's gases, by rev-vdW-DF2's free energy at 300 °C.", "Rh(CH2CHCHCH2)Cp": {"reaction": "Rh(CH2CHCHCH2)Cp(g) → Rh(s) + 25/4 C(s) + 11/4 CH4(g)", "electronic energy, and free energy at 200, 300 and 400 °C with each gas at 1 bar, in eV": {"rev-vdW-DF2": [-4.74, -5.7, -5.88, -6.05], "r²SCAN+rVV10": [-4.87, -5.83, -6.01, -6.18], "optB88-vdW": [-4.88, -5.84, -6.02, -6.19], "RPBE": [-3.77, -4.73, -4.91, -5.08]}, "agreement": "The functionals agree on the sign at 300 °C, where they differ by up to 1.11 eV, or 19% of its mean size."}, "O3": {"reaction": "3/2 Rh(s) + O3(g) → 3/2 RhO2(s)", "electronic energy, and free energy at 200, 300 and 400 °C with each gas at 1 bar, in eV": {"rev-vdW-DF2": [-5.55, -4.43, -4.21, -3.99], "r²SCAN+rVV10": [-6.35, -5.22, -5.01, -4.79], "optB88-vdW": [-5.94, -4.82, -4.6, -4.38], "RPBE": [-4.22, -3.1, -2.88, -2.67]}, "agreement": "The functionals agree on the sign at 300 °C, where they differ by up to 2.13 eV, or 51% of its mean size."}}, "decomposition_in_the_gas": {"method": "Single points in Gaussian bases in our DFT code, on PBE0-D3(BJ) structures, for the single steps that a search with the learned potential OrbMol-v2 found likeliest. Saddles have transition-state theory's rates, and bonds that break without one a ceiling, from rejoining at every collision. The rates are for 10 Pa of the vapour in 100 Pa of N2, and are forward ones alone, so less is lost where the products rejoin. Surfaces, chains and routes of several steps aren't counted, and can be far faster. Against 5 measured rates of silanes' and aluminium alkyls' eliminations at high pressure, the rates were off by a mean factor of 18.1 in ωB97M-V, 19.8 in PBE0-D3(BJ) and 86.0 in r²SCAN-D4. As free-energy barriers, in ωB97M-V, 8 differences between them of over 0.2 eV (0.68 on average) were 29% off, and 100% had the right sign. So ωB97M-V missed our pass mark (tenfold, with differences under 50% off and 85% right in sign). No transition metal's rate was checked, nor the slowing at low pressure. These rates aren't in the simulation.", "Rh(CH2CHCHCH2)Cp": {"fastest_at_400_°C": "Rh(CH2CHCHCH2)Cp → RhCp + CH2CHCHCH2", "doubts": ["Some of these results are doubtful; see the notes after them."], "log10 of a ceiling on the calculated channels' forward rate per second at 200, 300 and 400 °C": {"ωB97M-V": [-13.3, -7.4, -3.3], "PBE0-D3(BJ)": [-15.5, -9.2, -4.9], "r²SCAN-D4": [-17.8, -11.2, -6.5], "ωB97M(2)": [-20.0, -13.0, -8.1], "CCSD(T)": [-18.4, -11.7, -6.9]}, "notes_on_the_results": {"doubts": ["The fastest channel, Rh(CH2CHCHCH2)Cp → RhCp + CH2CHCHCH2, needs a change of spin, so its real rate may be lower by many powers of ten.", "ωB97M-V's energy of Rh(CH2CHCHCH2)Cp → RhCp + CH2CHCHCH2 is 47 kJ/mol below CCSD(T)'s 361 (both electronic), so the main value is unsure."]}}, "O3": {"fastest_at_400_°C": "O3 → O2 + O", "log10 of a ceiling on the calculated channels' forward rate per second at 200, 300 and 400 °C": {"ωB97M-V": [0.5, 1.8, 2.7], "PBE0-D3(BJ)": [0.5, 1.8, 2.7], "r²SCAN-D4": [-1.4, 0.2, 1.4], "ωB97M(2)": [0.3, 1.6, 2.5], "CCSD(T)": [-1.6, 0.1, 1.3]}}}}, "simulated_growth": {"about": "Simulated every 25 °C. Growth is the metal's atoms a nm² in the last cycle, and counts from 0.15. It's unlimited, as in chemical vapour deposition, if it's over 30 or if a dose of the precursor by itself still deposits over a quarter as much after 200 to 1,900 s of it, on the shared steps, which lack any traps or routes that this cycle's add. That deposit may then still be changing, by tenfold or more. What one reactant deposits otherwise is named at about that share, and etching is a net loss of the metal. Such rates assume an endless supply of gas. Self-limited growth needn't be saturated, since the cycle may clear the residues that stop a reactant by itself. A window is where growth is self-limited, the metal's share of the deposit is within 9 at.% of the film's, the precursor doesn't go on depositing with its residues, and no foreign solid is named. One is named only if it's favoured at the end of every dose (in unlimited growth, of the precursor's), among the elements and the incomplete set of compounds, nearly all binary, that were calculated. The face also has to hold over one atom a nm² of each of its foreign elements, even if only in whole ligands, so a solid may be favoured within a window too. Of several, the one that gains most for each of its atoms is named, though another may be more stable. All four functionals put every checked deposition from a halide, a carbonyl or RuO4 too far uphill, by about half of its enthalpy's mean size, so a lack of growth, or etching, may be false even where they agree.", "doubt": "In the model all sites are alike, and each fragment and top has the best place that was found, so on this face every site can act as the step's edge, and the terraces have no paths of their own. As the precursor lands, a ligand already lets go of much of its hold on the metal, so its binding includes that, and its first barriers aren't those of the whole molecule. Whether a search finds such a form is partly chance, and can make similar precursors' binding differ by over 2 eV. The precursor's carbon has no sink in the model's main runs, so any that stays shuts the face, and limits the growth by assumption. A lack of deposition by the precursor alone, or a window's upper end, is therefore no sign that it's stable. In the other limit, if its carbon can also become graphite with no barrier, which may be too easy, the precursor alone first goes on depositing at 325 °C in rev-vdW-DF2. Only bare C atoms and chains become graphite, so any other fragments can jam the face, and delay that by over 100 K. RhO2 leaves as fast as its vapour pressure in the model allows at 375 to 650 °C in RPBE. That rate is an upper bound, and the pressure can be several powers of ten off, so any etching, onset or end of growth there is unsure. In rev-vdW-DF2 at 50 to 125 and 325 to 650 °C the cycles leave over 1.5 units of adsorbed oxide on each nm². It's crowded by its footprint, a rough rule on which the growth can depend strongly. Near or below the simulated amounts of O*, DFT's layers rebuild the face or react, so their saturation is unsure, and a real face may go on reacting.", "rev-vdW-DF2": {"outcomes": {"50 to 250 °C": "no growth of Rh, with solid RhO2 favoured", "275 to 650 °C": "self-limited growth"}, "°C": [100, 150, 200, 250, 300, 350, 400], "Rh in a cycle": [0, 0, 0, 0, 4.2, 2.9, 3.0], "Rh from the precursor alone, with no sink for its carbon": [0, 0, 0, 0, 0, 0, 0], "Rh from the precursor alone, if its residues can form solids, and its carbon graphite, with no barrier": [0, 0.019, 0, 0, 0, 3.8, 3.8], "C left in broken ligands by its first dose": [19, 19, 19, 18, 17, 17, 16], "at_250_°C_where_the_cycles_give_no_growth": {"left_on_each_nm2": {"O*": 22, "CCHCHCC*": 3.8, "RhO2*": 0.072}, "most_limiting_step": "CCHCHCC* → CCHCHC* + C*, in the dose and purge of O3. Its barrier on the bare face is 1.31 eV. Made ten times faster both ways, it raises the growth a few cycles later from 0.00031 to 0.015, the most of 28 tried that pile up no residue. Over the last 20 of 200 more cycles the mean growth is 0.015 with that haste, and 0.00031 without."}}, "r²SCAN+rVV10": {"outcomes": {"50 to 325 °C": "no growth of Rh, with solid RhO2 favoured", "350 to 375 °C": "self-limited growth, with solid Rh2O3 favoured", "400 to 650 °C": "self-limited growth"}, "°C": [100, 150, 200, 250, 300, 350, 400], "Rh in a cycle": [0, 0, 0, 0, 0, 3.8, 5.0], "Rh from the precursor alone, with no sink for its carbon": [0, 0, 0, 0, 0, 0, 0], "Rh from the precursor alone, if its residues can form solids, and its carbon graphite, with no barrier": [0, 0, 0.011, 0, 0, 0, 3.5], "C left in broken ligands by its first dose": [19, 19, 19, 18, 18, 17, 17], "at_325_°C_where_the_cycles_give_no_growth": {"left_on_each_nm2": {"O*": 22, "CCHCHCC*": 3.7, "RhO2*": 0.15}, "most_limiting_step": "CCHCHCC* → CCHCHC* + C*, in the dose and purge of O3. Its barrier on the bare face is 1.33 eV. Made ten times faster both ways, it raises the growth a few cycles later from 0.11 to 3.8, the most of 32 tried that pile up no residue. Over the last 20 of 200 more cycles the mean growth is 3.8 with that haste, and 0.11 without."}}, "optB88-vdW": {"outcomes": {"50 to 200 °C": "no growth of Rh, with solid RhO2 favoured", "225 to 650 °C": "self-limited growth"}, "°C": [100, 150, 200, 250, 300, 350, 400], "Rh in a cycle": [0, 0, 0, 4.3, 4.6, 3.5, 3.2], "Rh from the precursor alone, with no sink for its carbon": [0, 0, 0, 0, 0, 0, 0.025], "Rh from the precursor alone, if its residues can form solids, and its carbon graphite, with no barrier": [0, 0, 0, 0, 0, 4.0, 3.9], "still_changing_in_the_last_cycle": "175 °C", "C left in broken ligands by its first dose": [19, 19, 19, 18, 18, 17, 16], "at_200_°C_where_the_cycles_give_no_growth": {"left_on_each_nm2": {"O*": 22, "CCHCHCC*": 3.8}, "most_limiting_step": "The face is still slowly filling with C, of which the doses remove less than they bring."}}, "RPBE": {"outcomes": {"50 to 225 °C": "no growth of Rh, with solid RhO2 favoured", "250 to 400 °C": "self-limited growth", "425 to 650 °C": "etching"}, "°C": [100, 150, 200, 250, 300, 350, 400], "Rh in a cycle": [0.014, 0, 0, 2.9, 3.3, 3.5, 0.17], "Rh from the precursor alone, with no sink for its carbon": [0, 0, 0, 0, 0, 0, 0], "Rh from the precursor alone, if its residues can form solids, and its carbon graphite, with no barrier": [0.0058, 0.016, 0, 5.8, 5.8, 8.0, 5000], "still_changing_in_the_last_cycle": "50 and 100 to 125 °C", "C left in broken ligands by its first dose": [11, 14, 14, 12, 12, 12, 11], "at_225_°C_where_the_cycles_give_no_growth": {"left_on_each_nm2": {"O*": 6.5, "RhO2*": 3.1, "RhO(Cp)*": 2.2}, "most_limiting_step": "None was confirmed. Making 2 O* → O2* ten times faster both ways raises the growth a few cycles later from 0.00012 to 0.0002, the most of 34 tried that pile up no residue, but that gain fades. Over the last 20 of 200 more cycles the mean growth is 0.00015 with that haste, and 0.00012 without. No other step was followed so long."}}, "rev-vdW-DF2, if every adsorbate crowds every other": {"50 to 350 °C": "no growth of Rh, with solid RhO2 favoured", "375 to 650 °C": "self-limited growth"}}, "one_simulated_cycle": {"about": "Cycle 3 of rev-vdW-DF2's simulation at 350 °C, on each nm². Only the largest amounts are given.", "doses": [{"dose": "Rh(CH2CHCHCH2)Cp", "gases_given_off_less_taken_up": {"H2O(g)": 6.7, "Rh(CH2CHCHCH2)Cp(g)": -2.9, "CO(g)": 2.8, "CH2CHCHCH2(g)": 1.4, "H2(g)": 0.92, "CO2(g)": 0.12}, "left_after_its_purge": {"CCHCHCC*": 2.3, "CHCHC*": 1.9, "C*": 0.22, "C2*": 0.21}}, {"dose": "O3", "gases_given_off_less_taken_up": {"O2(g)": 270000, "O3(g)": -180000, "CO2(g)": 18, "H2O(g)": 4.2, "CO(g)": 0.017}, "left_after_its_purge": {"O*": 4.9, "RhO2*": 2.5}}]}, "simulated_window_up_to_400_°C": {"rev-vdW-DF2": "275 to 400 °C", "r²SCAN+rVV10": "400 °C", "optB88-vdW": "225 to 400 °C", "RPBE": "250 to 400 °C", "agreement": "All have one, and share 400 °C.", "rev-vdW-DF2, if every adsorbate crowds every other": "375 to 400 °C", "what the precursor's own deposition leaves of each window if its carbon can also become graphite with no barrier": {"rev-vdW-DF2": "275 to 300 °C", "r²SCAN+rVV10": "none", "optB88-vdW": "225 to 325 °C", "RPBE": "none"}, "caveat": "Within rev-vdW-DF2's window, a long dose of the precursor by itself favours solid C. It might go on decomposing on that solid, which the model can't show, so a real window may end far lower.", "solids_within_a_cycle": "At 350 °C rev-vdW-DF2 favours solid C after Rh(CH2CHCHCH2)Cp, by 0.60 eV an atom; and RhO2 after O3, by 0.93 eV an atom. The model keeps such atoms on top, for another dose to remove, so a real film may be less pure, or that solid.", "self-limited growth, without the window's other conditions": {"rev-vdW-DF2": "275 to 400 °C", "r²SCAN+rVV10": "350 to 400 °C", "optB88-vdW": "225 to 400 °C", "RPBE": "250 to 400 °C"}}}